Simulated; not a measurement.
{"formula": "Ti2AlN", "space_group": "R3m", "property": "phonon-limited electrical resistivity", "method": {"name": "Harmonic phonons and their coupling to the electrons by linear response in r²SCAN, without spin–orbit coupling, and then the Boltzmann equation, whose result our own script scales to the converged plasma energy", "program": "dft", "known_error": "In our tests it gave 0.35 to 1.6 times the measured resistivities of 37 compounds, and typically 0.85 times."}, "notes": ["The mesh of phonons stands for a supercell 12 Å wide. The electrons' smearing of 0.4 eV, with which the phonons were calculated, can hide a weak charge-density wave. For the sums over the Fermi surface, the phonons and their coupling were interpolated onto a much denser mesh.", "The resistivity that is given without an axis is the inverse of the conductivity's mean over directions, the mean free path is a mean too, and the plasma energy a root mean square.", "The mean free path isn't scaled to the converged plasma energy, and its convergence with the mesh for the Fermi surface wasn't checked. With an eighth of the points on the mesh for the Fermi surface, the resistivity comes out within 1%, and the wire's differs by under 1%. The full mesh's density of states is within 3% of the converged one. The phonons' own mesh wasn't refined.", "In our tests on 20 superconductors, λ in r²SCAN was typically 1.5 times the value inferred from experiment."], "caution": "The crystal's structure or ground state is in some doubt; see the notes after the results.", "values": {"resistivity_300K_microohm_cm": 18, "resistivity_by_axis_300K_microohm_cm": {"a": 15, "c": 34}, "resistivity_rise_300K_percent_per_K": 0.46, "resistivity_77K_microohm_cm": 0.99, "resistivity_of_8nm_wire_along_best_of_three_axes_300K_microohm_cm": 25, "current_weighted_mean_free_path_300K_nm": 8.1, "drude_lifetime_300K_fs": 18, "electronic_thermal_conductivity_by_wiedemann_franz_300K_W_per_m_K": 40, "plasma_energy_eV": 3.9, "plasma_energy_by_axis_eV": {"a": 4.3, "c": 2.9}, "root_mean_square_fermi_speed_1e6_m_per_s": 0.42, "states_of_both_spins_at_fermi_level_per_eV_per_atom": 0.43, "electron_phonon_coupling_lambda": 0.27, "transport_electron_phonon_coupling": 0.29, "phonon_energy_below_which_half_of_the_transport_coupling_lies_meV": 34, "phonon_energy_below_which_half_of_the_resistivity_at_77K_lies_meV": 29}, "measured": ["Measured on Ti2AlN (211 MAX phase, P63/mmc): resistivity 34.3 μΩ cm (300 K, sample b, residual resistivity ratio 2.8).", "Measured on Ti2AlN (P63/mmc): resistivity 25 μΩ cm (300 K, residual resistivity ratio 8.6).", "Measured on Ti2AlN (P63/mmc): resistivity 25 μΩ cm (ceramic).", "Measured on Ti2AlN (MAX phase, P63/mmc): resistivity 35.002 μΩ cm (polycrystal, conductivity of a pellet)."], "structure": {"cell": {"a": 2.968, "c": 20.575}, "sites": [["Ti", "3a", 0, 0, 0], ["Ti", "3a", 0, 0, 0.2196], ["Al", "3a", 0, 0, 0.4425], ["N", "3a", 0, 0, 0.6105]], "relaxed_in": "r²SCAN", "starting_structure": "a calculated one from the Alexandria database"}, "ground_state": {"method": "r²SCAN", "program": "dft", "energy_above_hull_meV_per_atom": 25, "magnetic_order": "none"}, "notes_on_the_results": {"notes": ["In μΩ cm, the resistivity is 1207 times the transport coupling, λ_tr, over the square of the plasma energy in eV, times 0.81 for how fully 300 K excites the phonons, and times 0.97 for the rest: the current favours the states that scatter least, and the bands change within kT of the Fermi level. The rise with temperature and the value at 77 K are by Ziman's formula, which at 77 K lay 10 to 80% above the full Boltzmann equation in our tests.", "The wire is a square one along b, the best of three directions at right angles, whose walls scatter every electron diffusely. Wires in other directions may differ: in our two tests on cubic metals, they gave up to 7% more in NiAl, and about twice as much in ReO₃.", "The remaining notes are on the crystal's structure and ground state.", "The crystal lies 25 meV per atom above another structure of this formula, one from the Materials Project in space group P6_3/mmc."]}, "run_times": {"this_property": ["r²SCAN single point (4 atoms, 256 k-points): 7 s on 4 vCPUs (AMD EPYC).", "r²SCAN relaxation (4 atoms, 784 k-points, 4 steps): 13 s on 4 vCPUs (AMD EPYC).", "r²SCAN relaxation (4 atoms, 5,324 k-points, 4 steps): 13 s on 16 vCPUs (AMD EPYC).", "r²SCAN DFPT electron–phonon coupling with its ground state, Boltzmann resistivity and Eliashberg equations (4 atoms, 864 k-points, 32-point q-mesh, 10,976-point fine k- and q-mesh): 8.4 min on 16 vCPUs (AMD EPYC).", "Together these used 2.3 vCPU-hours."]}}